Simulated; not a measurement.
{"formula": "CaZrF6", "space_group": "Cmme", "property": "band gap under pressure", "method": {"name": "r²SCAN, from cells of slightly less and more volume with the shape and atoms relaxed, at 0 K", "program": "dft", "known_error": "In our tests of r²SCAN on nine mostly stiff crystals without moments, the gap's dE/d ln V was on average 1.0 eV from the measured one and its dE/dP 7 meV per GPa, though a soft crystal's error per GPa can be many times that."}, "notes": ["The remaining notes are on the crystal's structure and ground state.", "The gap of a halide in r²SCAN is typically 25 to 35% too narrow, by our tests."], "caution": "Some of these results are doubtful; see the notes after them.", "structure": {"cell": {"a": 7.502, "b": 10.551, "c": 5.171}, "sites": [["Ca", "4g", 0, 0.25, 0.4692], ["Zr", "4a", 0.25, 0, 0], ["F", "8m", 0, 0.0845, 0.1594], ["F", "16o", 0.1818, 0.1289, 0.7291]], "relaxed_in": "r²SCAN", "starting_structure": "a calculated one from the Open Quantum Materials Database"}, "values": {"gap_slope_with_pressure_meV_per_GPa": 13.4, "gap_slope_with_log_volume_eV": -1.31, "least_direct_gap_slope_with_log_volume_eV": -1.31, "hydrostatic_bulk_modulus_GPa": 97.7}, "measured": ["Measured on CaZrF6 (Fm-3m): bulk modulus 37 GPa (300 K)."], "ground_state": {"method": "r²SCAN", "program": "dft", "energy_above_hull_meV_per_atom": 18, "band_gap_eV": 7.1, "magnetic_order": "none"}, "notes_on_the_results": {"notes": ["With 2% less and more volume (steps of 0.02 in ln V), and the shape and atoms relaxed, the pressure changes by +2.06 and −1.85 GPa, which is a bulk modulus of 97.7 GPa. Each 1% of volume changes a by 0.33%, b by 0.31% and c by 0.36%.", "The r²SCAN gap changes by +27 meV when squeezed and by −25 meV when stretched, so dE/d ln V is −1.31 eV and dE/dP is 13.4 meV per GPa.", "The gap stays direct, so the least direct gap has nearly the same slope.", "Its elastic constants didn't settle whether the structure is mechanically stable, and these results are for it with its symmetry kept.", "The remaining notes are on the crystal's structure and ground state.", "The crystal lies 18 meV per atom above another structure of this formula, one from our own calculations in space group P2_1/m."]}, "run_times": {"this_property": ["r²SCAN relaxation in a fixed cell, 6 runs (16 atoms, 192 k-points): from 7 s (1 step) to 13 s (4 steps) on 16 vCPUs (AMD EPYC), summing to 62 s.", "r²SCAN single point with band energies, 3 runs (16 atoms, 54 k-points, bands at 46 k-points): 18 to 20 s each on 4 vCPUs (AMD EPYC), summing to 57 s.", "Together these used 20 vCPU-minutes."]}}